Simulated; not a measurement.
{"formula": "AlMo4S8", "space_group": "F-43m", "property": "Raman spectrum", "method": {"name": "harmonic modes at Γ, from force constants by displacements in r²SCAN", "program": "The DFT code, with our own scripts for the modes and their symmetries", "known_error": "In our tests on 11 magnets with a gap, ten of them with a U, half of 62 measured Raman lines were met within 1.2%, and nine in ten within 3.8%."}, "notes": ["Only a few kinds of bond are examined in naming a mode's motion, so it may also stretch others.", "The magnetic order has less symmetry than the atoms, and the modes are averaged over its domains, so any splitting that it causes is left out.", "Scattering by magnons is left out.", "The remaining notes are on the crystal's structure and ground state.", "r²SCAN can choose the wrong magnetic order, or give one to a crystal that really has none."], "caution": "Some of these results are doubtful; see the notes after them.", "structure": {"cell": {"a": 9.787}, "sites": [["Al", "4a", 0, 0, 0], ["Mo", "16e", 0.3984, 0.3984, 0.3984], ["S", "16e", 0.134, 0.134, 0.134], ["S", "16e", 0.6332, 0.6332, 0.6332]], "relaxed_in": "r²SCAN", "starting_structure": "a measured one from the Crystallography Open Database"}, "values": {"lines_allowed_by_symmetry": 12, "strongest_line_cm-1": null, "strongest_line_percent_of_area": null, "strongest_line_efficiency_1e-9_per_cm_per_sr": null, "total_efficiency_1e-9_per_cm_per_sr": null, "lines": [{"frequency_cm-1": 170, "symmetry": "E", "kinetic_energy_and_motion": "Mo 73%, S 27%"}, {"frequency_cm-1": 188, "symmetry": "T2", "kinetic_energy_and_motion": "S 43%, Al 34%, Mo 23%"}, {"frequency_cm-1": 220, "symmetry": "T2", "kinetic_energy_and_motion": "Mo 59%, S 38%"}, {"frequency_cm-1": 267, "symmetry": "E", "kinetic_energy_and_motion": "S 99%; stretches Mo–S"}, {"frequency_cm-1": 293, "symmetry": "A1", "kinetic_energy_and_motion": "Mo 93%"}, {"frequency_cm-1": 299, "symmetry": "T2", "kinetic_energy_and_motion": "S 72%, Mo 25%; stretches Mo–S"}, {"frequency_cm-1": 336, "symmetry": "T2", "kinetic_energy_and_motion": "S 88%"}, {"frequency_cm-1": 352, "symmetry": "E", "kinetic_energy_and_motion": "S 74%, Mo 26%; stretches Mo–S"}, {"frequency_cm-1": 392, "symmetry": "A1", "kinetic_energy_and_motion": "S 100%"}, {"frequency_cm-1": 437, "symmetry": "T2", "kinetic_energy_and_motion": "Al 55%, S 45%; stretches Al–S"}, {"frequency_cm-1": 454, "symmetry": "A1", "kinetic_energy_and_motion": "S 93%; stretches Mo–S"}, {"frequency_cm-1": 469, "symmetry": "T2", "kinetic_energy_and_motion": "S 76%, Mo 24%; stretches Mo–S"}], "optical_modes_by_where_symmetry_allows_them": {"Raman": "3A1 + 3E", "Raman and infrared": "6T2", "neither Raman nor infrared": "3T1"}}, "ground_state": {"method": "r²SCAN", "program": "dft", "energy_above_hull_meV_per_atom": 0, "magnetic_order": "ferromagnetic", "kind_of_order_is_decided_in_this_method": false}, "notes_on_the_results": {"notes": ["In frozen waves, with the same functional and other k-points, the mode nearest to the one at 170 cm⁻¹ lies at 156, so that frequency is doubtful.", "The lines' areas aren't calculated. The DFT code gives a magnet's only in a GGA, and in PBEsol without a U this one has no gap, or almost none.", "A separate calculation of its harmonic spectrum, by frozen waves, found no imaginary mode at its own wavevectors.", "The remaining notes are on the crystal's structure and ground state.", "The magnetic order is undecided, since the lowest states are too close to rank with confidence.", "A distortion to a lower symmetry strains the crystal by up to 1.2% and shifts atoms by up to 0.05 Å, which is averaged out in the structure that is given.", "In r²SCAN, a gap as narrow as this crystal's is often half the real one, or less."]}, "run_times": {"this_property": ["r²SCAN finite-difference Γ-point phonons with their ground state (13 atoms, 243 k-points, spin-polarised): 5.6 min on 16 vCPUs (AMD EPYC).", "PBEsol single point (13 atoms, 50 k-points, spin-polarised): 13 s on 4 vCPUs (AMD EPYC).", "Together these used 91 vCPU-minutes."]}}